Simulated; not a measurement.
{"formula": "Zr2VAl", "space_group": "P4/mmm", "property": "optical response and colour of a metal", "method": {"name": "r²SCAN", "program": "dft", "known_error": "In our tests on 21 metals, its reflectance near 633 nm missed the measured one by 4 percentage points in the median, but by 19 to 28 in copper, TiN and AuAl₂, and in an earlier test by 38 in VN."}, "notes": ["The spectrum is that of independent particles, without local fields or spin–orbit coupling. The free electrons' damping isn't calculated, but taken as 0.1 eV. The transitions between bands are smeared by 0.1 eV, and their lifetimes, which would smooth peaks and dips, are left out.", "A reflectance is a flat surface's at normal incidence, and the colour is that of its mirror reflection in daylight. They and ε are means over polarisations. The film is free-standing and has that mean ε, and the sunlight is AM1.5G. The sphere is far smaller than the wavelength, and a value for a range is a mean over photon energy.", "These are the figures of the magnetic order that is given, and can change much with that order. The plasma energy and colour can be far off if the moments are false.", "The lowest plasmon is taken as the first energy at which ε₁ rises through zero with an ε₂ under 2, or under 5 if that zero is sharp. The strongest peak of energy loss can lie far higher. Over 8 eV ε₁ often grazes zero, so the plasmon can be many eV wide, and another zero could have counted. Its energy hasn't been tested against measurement.", "The remaining notes are on the crystal's structure and ground state.", "r²SCAN can give a metal moments that are too large, or that the real one lacks, and can choose the wrong order."], "structure": {"cell": {"a": 3.439, "c": 6.509}, "sites": [["Zr", "2g", 0, 0, 0.2441], ["V", "1c", 0.5, 0.5, 0], ["Al", "1d", 0.5, 0.5, 0.5]], "relaxed_in": "r²SCAN", "starting_structure": "a calculated one from the Alexandria database"}, "values": {"unscreened_plasma_energy_of_free_electrons_eV": 3.22, "least_unscreened_plasma_energy_over_polarisations_eV": 2.58, "polarisation_of_plasmon_and_onset": "across c", "lowest_plasmon_eV": 16.08, "interband_onset_eV": null, "reflectance_percent": {"450 nm": 57, "550 nm": 54, "633 nm": 53, "650 nm": 53}, "permittivity_at_633_nm": {"ε1": 10, "ε2": 25}, "interband_ε2": {"0.5 eV": 43, "0.75 eV": 32, "1 eV": 25, "1.25 eV": 23, "1.5 eV": 25, "2 eV": 25, "3 eV": 22, "5 eV": 7.8}, "colour_CIELAB": {"L*": 79, "a*": 0, "b*": -3, "C*": 3}, "sunlight_absorbed_by_an_opaque_piece_percent": 45, "daylight_through_a_10_nm_film_percent": 17, "width_of_hyperbolic_range_eV": 0.0, "absorption_of_a_small_sphere_in_water_um2_per_um3": {"400 to 700 nm": 9.7, "700 to 1350 nm": 4.2}, "mean_interband_ε2_from_800_to_2500_nm": 28}, "ground_state": {"method": "r²SCAN", "program": "dft", "energy_above_hull_meV_per_atom": 51, "magnetic_order": "ferromagnetic"}, "notes_on_the_results": {"notes": ["The free electrons' plasma energy is 3.22 eV (3.5 across c and 2.6 along c). The plasmon is given for light polarised across c, where the crystal conducts best. That polarisation's ε₁ first rises through zero at 0.74 eV, but with an ε₂ of 30 that is too damped to count as a plasmon. The lowest zero that is sharp, or has little loss, is the plasmon at 16.08 eV.", "For light polarised across c, the ε₂ of the transitions between bands is already over 1 at 0.3 eV, the lowest energy that is looked at, so no onset is given. A clear window, in which it stays under 1 just above the plasmon, is looked for only where the plasmon lies under 5 eV.", "The absorption of a small sphere of it in water has no strong, clear peak between 0.5 and 5 eV, but rises to 71 μm² per μm³ by 5 eV. The sphere's plasmon needs ε₁ near −3.5 and a small ε₂.", "From 0.31 eV to 0.74 eV, ε₁ is negative for one polarisation and positive for another, and that is the widest of several such stretches. But to count as hyperbolic it has to be larger in size than ε₂ in both, and no such range is 0.05 eV wide. Within that stretch it comes nearest at 0.43 eV, where ε is −29 + 56i across c and 20 + 55i along c."]}, "run_times": {"this_property": ["r²SCAN single point with independent-particle optics (4 atoms, 3,136 k-points, 1,568-point k-mesh for the optics, 60 bands, k·p interpolation between the k-points, spin-polarised): 65 s on 4 vCPUs (AMD EPYC)."]}}